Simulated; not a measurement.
{"formula": "Cu2AuF8", "space_group": "P-1", "property": "lattice thermal conductivity", "of": {"temperature_K": 300}, "method": {"name": "the phonons' Boltzmann equation with three-phonon, four-phonon and isotope scattering but none by electrons or spins, and wave-like tunnelling between branches, on forces from r²SCAN+rVV10", "program": "The DFT code, phono3py 4.13 and FourPhonon 1.3, with our own scripts for the force constants", "known_error": "In our test on six metals, against the lattice's part in published calculations that have the electrons' scattering, three came within 15% and three were about 2 to 4 times too high, and four carbides and nitrides that we checked for their high values were 4 to 9 times too high."}, "notes": ["The crystal is taken as perfectly ordered, and any mixing of its elements on one kind of site, as in a solid solution, would usually lower the conductivity, and greatly if their masses differ widely.", "The conductivity is a mean over directions, for the perfect lattice as it is at 0 K, whether or not that survives to this temperature.", "The force constants were fitted to the forces in 70 randomly displaced supercells, without the long-range forces of Born charges, which need a gap.", "The forces are those of the antiferromagnetic state that was calculated, at 0 K. Heat that the spins carry is left out, and so is their scattering of phonons. That scattering would lower the lattice's part, above all where the spins are disordered.", "The strongest bonds set the cubic forces' share, which says little of a loosely held atom.", "The carriers' medians are weighted by the heat that each mode carries, and that of the free path needn't be the product of the other two. These medians follow whichever modes still carry the heat, so more scattering can raise them.", "Branches are counted from the lowest at each wavevector.", "The phonons' mesh has 891 wavevectors, and a listed mode's share of the heat is that of all its equivalent wavevectors together. The modes nearest Γ also stand for the longer waves that the mesh misses, so their shares, and those of the lowest frequencies, depend on the mesh.", "Tunnelling between branches is in the conductivity, and is left out of the shares of the heat and of the medians.", "An element's sites are numbered in the order in which the structure lists them.", "The heat capacity and the diffusivity too are the vibrations' alone.", "The supercells' electrons are smeared by 0.2 eV, which weakens any anomaly that comes from the Fermi surface.", "Wavevectors q are in the reciprocal axes of the conventional cell.", "The values leave out spin–orbit coupling.", "The remaining notes are on the crystal's structure and ground state.", "Without a U, r²SCAN+rVV10 can turn an insulating oxide or halide with moments into a metal.", "r²SCAN+rVV10 can give a metal moments that are too large, or that the real one lacks, and can choose the wrong order."], "caution": "The crystal's structure or ground state is in some doubt; see the notes after the results.", "structure": {"cell": {"a": 5.014, "b": 5.274, "c": 5.7, "alpha": 84.1, "beta": 89.73, "gamma": 70.09}, "sites": [["Cu", "2i", 0.2457, 0.4985, 0.6286], ["Au", "1a", 0, 0, 0], ["F", "2i", 0.1381, 0.284, 0.4166], ["F", "2i", 0.1792, 0.2683, 0.9069], ["F", "2i", 0.306, 0.7362, 0.8483], ["F", "2i", 0.3664, 0.7029, 0.3596]], "relaxed_in": "r²SCAN+rVV10", "starting_structure": "a calculated one from the Alexandria database"}, "values": {"conductivity_W_per_m_K": 2.9, "conductivity_by_axis_W_per_m_K": {"a": 3.1, "b": 3.3, "c": 2.6}, "principal_conductivities_W_per_m_K": [2.0, 3.2, 3.4], "isotopically_pure_conductivity_W_per_m_K": 2.9, "conductivity_in_100_nm_grains_W_per_m_K": 2.3, "conductivity_by_axis_within_one_100_nm_grain_W_per_m_K": {"a": 2.5, "b": 2.6, "c": 2.2}, "frequency_below_which_heat_is_carried_in_100_nm_grains_cm-1": {"50%": 51, "90%": 168}, "percent_of_heat_by_the_lowest_three_branches_in_100_nm_grains": 71, "lattice_thermal_diffusivity_mm2_per_s": 1.1, "isochoric_heat_capacity_MJ_per_m3_K": 2.72, "heat_carriers": {"median_free_path_nm": 14, "median_speed_km_per_s": 1.9, "median_lifetime_ps": 7.2, "percent_of_heat_capacity_that_carries_half_the_heat": 1.6}, "frequency_below_which_heat_is_carried_cm-1": {"50%": 44, "90%": 152}, "percent_of_heat_by_frequency_cm-1": {"0 to 25": 21, "25 to 50": 36, "50 to 75": 19, "75 to 100": 7, "100 to 125": 4, "125 to 150": 2, "150 to 175": 3, "175 to 200": 2, "200 to 225": 2, "over 225": 3}, "percent_of_heat_by_branch": {"1": 23, "2": 29, "3": 25, "4": 4, "5": 3, "6": 2, "7 to 33": 14}, "modes_that_carry_the_most_heat": [{"branch": 3, "at": "q = (1/11, 0, 0)", "equivalent_wavevectors": 2, "frequency_cm-1": 23, "speed_km_per_s": 3.7, "lifetime_ps": 45, "percent_of_heat": 2.6}, {"branch": 3, "at": "q = (0, 1/9, 0)", "equivalent_wavevectors": 2, "frequency_cm-1": 27, "speed_km_per_s": 3.6, "lifetime_ps": 33, "percent_of_heat": 2.1}, {"branch": 2, "at": "q = (1/11, 1/9, 0)", "equivalent_wavevectors": 2, "frequency_cm-1": 16, "speed_km_per_s": 2.5, "lifetime_ps": 55, "percent_of_heat": 1.8}, {"branch": 1, "at": "q = (1/11, 0, 0)", "equivalent_wavevectors": 2, "frequency_cm-1": 9, "speed_km_per_s": 2.4, "lifetime_ps": 57, "percent_of_heat": 1.4}, {"branch": 3, "at": "q = (0, 0, 1/9)", "equivalent_wavevectors": 2, "frequency_cm-1": 21, "speed_km_per_s": 3.3, "lifetime_ps": 27, "percent_of_heat": 1.3}, {"branch": 3, "at": "q = (1/11, 1/9, 0)", "equivalent_wavevectors": 2, "frequency_cm-1": 29, "speed_km_per_s": 3.7, "lifetime_ps": 20, "percent_of_heat": 1.3}, {"branch": 2, "at": "q = (1/11, 0, 0)", "equivalent_wavevectors": 2, "frequency_cm-1": 14, "speed_km_per_s": 2.3, "lifetime_ps": 47, "percent_of_heat": 1.1}, {"branch": 3, "at": "q = (0, 1/9, 1/9)", "equivalent_wavevectors": 2, "frequency_cm-1": 35, "speed_km_per_s": 3.6, "lifetime_ps": 18, "percent_of_heat": 1.1}], "heat_capacity_weighted_anharmonic_linewidth_percent_of_frequency": 3.8, "cubic_forces_at_classical_thermal_displacements_percent_of_harmonic": 21, "four_phonon_percent_of_heat_carrying_phonons_scattering": 11, "tunnelling_percent_of_conductivity": 10}, "ground_state": {"method": "r²SCAN+rVV10", "program": "dft", "energy_above_hull_meV_per_atom": 33, "magnetic_order": "antiferromagnetic", "kind_of_order_is_decided_in_this_method": false}, "notes_on_the_results": {"notes": ["The direction of the lowest principal value lies 41° from the normal to a and b.", "In r²SCAN+rVV10 the crystal has no gap, or one of under 0.1 eV. Heat that electrons carry, which is most of a good metal's, is left out, and so is their scattering of phonons. In our test, InAs, InSb and black phosphorus, whose calculated gaps are under 0.1 eV, came within 13% of their measured conductivities. Cu, TiC and θ-TaN came within 15% of the lattice's part in published calculations that have that scattering, but W was 4 times as high. Al was about 2 to 3.5 times as high as published even without it. TiN, HfN, TaC and NbC, which were checked for their high values, were 4 to 9 times as high as published lattice parts.", "The conductivity would be 11% higher without four-phonon scattering, and 1% lower in the relaxation-time approximation.", "Our own correction for the longest sound waves, which phono3py's mesh samples poorly, gives 9% of the conductivity.", "The grains' walls are taken to scatter every phonon. The conductivity in grains includes 0.30 W/(m K) of tunnelling, which was calculated again with the walls' scattering added to the modes' widths. The values by axis within one grain include tunnelling.", "Tunnelling isn't calculated again for the mean values without four-phonon scattering and with one isotope of each element, but is held at 0.30 W/(m K).", "By the fitted force constants, the lowest optical mode at Γ is 87 cm⁻¹, with 91% of its kinetic energy on F (39% on F3 and 23% on F2); and the lowest mode of the waves that double the cell, at q = (1/2, 0, 1/2), is 39 cm⁻¹, with 55% of its kinetic energy on Au, 31% on F (10% on F3) and 14% on Cu. Under 40 cm⁻¹ the fit can be off by tens of cm⁻¹, and can hide a weak instability. A mode can be low because its atoms are heavy, so these shares needn't show which atom is held most loosely.", "A separate calculation of its harmonic spectrum, by frozen waves, found no imaginary mode at its own wavevectors.", "The remaining notes are on the crystal's structure and ground state.", "The crystal's relaxation began in space group C2/m with 11 atoms in the primitive cell, and didn't keep that symmetry.", "The magnetic order is undecided, since a start with parallel spins from this structure ends lower.", "Against the structure on which the magnetic orders were first compared, the lowest one's relaxation strains the crystal by up to 21.4% and shifts atoms by up to 1.04 Å.", "Relaxed from the crystal's structure, a start with parallel spins ends as low or lower, so the magnetic order is in doubt.", "The ground state's Fermi level lies about 0.2 eV above a gap of about 0.9 eV, with 2 electrons between them for every 22 atoms, and about 0.1 eV below a gap of about 0.5 eV, with 2 holes between them for every 22 atoms."]}, "run_times": {"this_property": ["Drawing of randomly displaced supercells: 2 s on 4 vCPUs (AMD EPYC).", "r²SCAN+rVV10 single point, 74 runs (spin-polarised): from 1.7 min (66 atoms, 3×3×3 k-mesh) to 14 min (110 atoms, 18 k-points) on 16 vCPUs (Intel Xeon), summing to 5.9 h.", "phono3py and FourPhonon, phonon Boltzmann transport with three-phonon scattering and randomly sampled four-phonon processes, after a fit of force constants to given forces (11 atoms, 891 three-phonon q-points): 7.7 min on 16 vCPUs (AMD EPYC).", "Together these used 96 vCPU-hours."]}}